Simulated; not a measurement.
{"formula": "CaRuO3", "space_group": "Pnma", "property": "dilute substitutional solute", "of": {"solute": "Ir"}, "method": {"name": "r²SCAN supercell, relaxed in a fixed cell and corrected for its strain", "program": "dft", "known_error": "In pure non-magnetic metals, plain r²SCAN missed 22 measured heats of solution by 0.13 eV on average and up to 0.5, 32 changes of volume by 0.6 Å³ and up to 3.8, with transition metals' the worst, and 18 bindings with a vacancy by 0.07 eV and up to 0.2, and all three heats at saturation were 0.3 to 0.7 eV too high; no compound was checked; no magnet was checked in this functional."}, "notes": ["One atom of Ir took the place of one of Ru or Ca or O in a ferromagnetic supercell of 80 atoms that repeats every 10.7 Å, and the atoms were relaxed in the fixed cell. Each of four unlike sites was calculated.", "An element's sites are numbered in the order in which the structure lists them.", "The remaining notes are on the crystal's structure and ground state.", "Without a U, r²SCAN can turn an insulating oxide or halide with moments into a metal.", "r²SCAN can give a metal moments that are too large, or that the real one lacks, and can choose the wrong order."], "caution": "The crystal's structure or ground state is in some doubt; see the notes after the results.", "values": {"replaces": "Ru", "heat_of_solution_from_its_element_eV": -0.36, "chemical_potential_of_the_replaced_atom_for_that_heat_from_its_element_eV": -1.4, "heat_of_solution_at_saturation_eV": 0.16, "change_of_volume_Å3_per_solute_atom": 0.9, "solute_moment_μB": 0.3}, "structure": {"cell": {"a": 5.548, "b": 7.655, "c": 5.337}, "sites": [["Ca", "4c", 0.0599, 0.25, 0.4836], ["Ru", "4a", 0, 0, 0], ["O", "4c", 0.4734, 0.25, 0.5963], ["O", "8d", 0.2023, 0.5481, 0.6975]], "relaxed_in": "r²SCAN", "starting_structure": "a measured one from the Crystallography Open Database"}, "ground_state": {"method": "r²SCAN", "program": "dft", "energy_above_hull_meV_per_atom": 0, "magnetic_order": "ferromagnetic"}, "notes_on_the_results": {"notes": ["Its heat of solution on Ru is −0.36 eV, counted from fcc Ir (space group Fm-3m), so dissolving it gives off heat. That is for the growth of the host that favours the solute most, with a chemical potential, counted from the element at 0 K, of −1.40 eV for Ru, in equilibrium with O₂ gas at 1000 K and 1 bar and solid Ca₄Ru₂O₉ (structure by analogy). The heat would be 2.93 eV on Ca, 5.59 eV on O2 and 5.76 eV on O1, in the growth that favours each. So those differences needn't be site preferences. The Ir prefers the site of Ru to that of Ca by 3.32 eV where the host is grown poorest in Ru, the site of Ru to that of Ca by 3.27 eV where it is poorest in Ca, and the site of Ru to that of Ca by 3.12 eV where it is poorest in O. At saturation the heat on Ru is 0.16 eV, with chemical potentials, counted from the elements at 0 K, of −0.10 eV for Ir and −0.98 eV for Ru, in equilibrium with solid CaIrO₃ from the Materials Project. The higher the heat at saturation, the less dissolves.", "With the Ir on Ru, relaxing moves the nearest atoms: 6 O by 0.03 Å outwards. The Ir stays on the site, and as nearest neighbours has 6 O at 2.02 Å. By the cell's stress and the host's bulk modulus, each atom of Ir would swell the crystal by 0.9 Å³, or 8% of a mean atom's volume. The Ir has a moment of 0.34 μB, along the host's. It changes the crystal's net moment by −1.00 μB.", "On Ca the Ir would change the volume by −2.2 Å³, has next to no moment, and has 8 O at 2.00 to 3.02 Å. On O2 it would change the volume by +15.3 Å³, ends 0.74 Å off the site, has next to no moment, and has 1 O at 2.11 Å and 2 Ru at 2.23 to 2.27 Å. On O1 it would change the volume by +15.6 Å³, ends 0.73 Å off the site, has next to no moment, and has 1 O at 2.17 Å and 2 Ru at 2.23 to 2.27 Å.", "No site between the atoms was calculated. Each cell was relaxed again after the Ir had been pushed 0.3 Å off its place, so that no symmetry could hold it. That lowered the cell's energy by 0.07 eV for the lone Ir on O1, and the results above are for that form. A lower form may still have been missed. Zero-point motion and the entropy of vibrations are left out.", "The remaining notes are on the crystal's structure and ground state.", "The ground state leaves out spin–orbit coupling, which is strong on Ru, and can change or remove the moments, and with them the order and any gap."]}, "run_times": {"this_property": ["Choice of a supercell: 2 s on 16 vCPUs (Intel Xeon).", "r²SCAN single point, 18 runs (spin-polarised): from 32 s (20 atoms, 768 k-points) to 14 min (80 atoms, 192 k-points) on 16 vCPUs, summing to 65 min.", "r²SCAN relaxation in a fixed cell, 13 runs (80 atoms, 16 k-points, spin-polarised): from 62 s (5 steps) to 5.5 min (16 steps) on 16 vCPUs, summing to 32 min.", "Together these used 26 vCPU-hours.", "Its runs, timed or not, include those on the perfect crystal, but not any shared ones behind its elements' energies and its competing phases."]}}